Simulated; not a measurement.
{"formula": "Sr2Pd4Si3", "space_group": "Cmce", "property": "relaxed structure and formation energy", "method": {"name": "r²SCAN", "program": "dft", "known_error": "On alloys and other crystals with few anions or none in our tests, it missed measured formation enthalpies by 0.05 eV per atom and volumes by 1.5% on average. Its competing phases and elements may have used any of our builds. Put on one zero, their energies agreed within 0.13 meV per atom in nine of ten, but about one magnetic run in fifty ended in another state."}, "notes": ["The hull is built from a list of measured and predicted phases of these elements, in the same method. Most of those were relaxed by a learned potential and then loosely by DFT, which in a few left the potential's cell as it was.", "In our tests the cohesive energies of 22 transition metals missed by 0.4 eV per atom on average, and a compound carries its elements' errors in proportion.", "The states at the Fermi level are averaged over about 0.1 eV.", "A label such as Pd1 counts that element's sites, in the structure's order.", "The formation energy is relative to fcc Sr (ferromagnetic in r²SCAN, unlike the real metal; the moments lower that metal by about 8 meV per Sr atom), fcc Pd (ferromagnetic in r²SCAN, unlike the real metal; the moments lower that metal by about 10 meV per Pd atom) and diamond Si.", "Our list of phases has no other structure of this formula, so none was compared."], "structure": {"cell": {"a": 5.584, "b": 15.654, "c": 7.549}, "sites": [["Sr", "8f", 0, 0.1035, 0.4042], ["Pd", "8e", 0.25, 0.4276, 0.25], ["Pd", "8f", 0, 0.1953, 0.0148], ["Si", "4a", 0, 0, 0], ["Si", "8e", 0.25, 0.2702, 0.25]], "relaxed_in": "r²SCAN", "before_relaxation": {"source": "a guess, made by putting other elements into a known structure and scaling its cell", "space_group": "Cmce", "cell": {"a": 5.909, "b": 15.548, "c": 7.049}, "sites": [["Sr", "8f", 0, 0.1012, 0.4134], ["Pd", "8e", 0.25, 0.4281, 0.25], ["Pd", "8f", 0, 0.1702, 0.0128], ["Si", "4a", 0, 0, 0], ["Si", "8e", 0.25, 0.2629, 0.25]]}}, "values": {"formation_energy_eV_per_atom": -0.655, "energy_above_hull_meV_per_atom": 135, "cohesive_energy_eV_per_atom": 4.43, "band_gap_eV": 0.0, "states_at_fermi_level_per_eV_per_atom": 0.46, "unenhanced_sommerfeld_coefficient_mJ_per_K2_per_mol_of_atoms": 1.08, "density_g_per_cm3": 6.9, "volume_Å3_per_atom": 18.33, "magnetic_order": "none", "dimensions_of_bonding": 3, "is_polar": false, "nearest_neighbours_Å": {"Pd–Si": 2.46, "Sr–Pd": 3.0}, "neighbours": {"Sr": "8 Pd at 3.00 to 3.30 Å, 7 Si at 3.18 to 3.56 Å and 3 Sr (1 at 3.55 and 2 at 3.64 Å)", "Pd1": "3 Si (1 at 2.46 and 2 at 2.61 Å), 4 Pd (2 at 2.79 and 2 at 3.11 Å) and 4 Sr (2 at 3.00 and 2 at 3.30 Å)", "Pd2": "5 Si (2 at 2.50, 2 at 2.54 and 1 at 3.06 Å), 4 Pd (2 at 3.11 and 2 at 3.28 Å) and 4 Sr (2 at 3.20, 1 at 3.26 and 1 at 3.27 Å)", "Si1": "6 Pd (4 at 2.61 and 2 at 3.06 Å) and 6 Sr (4 at 3.31 and 2 at 3.45 Å) [icosahedron]", "Si2": "5 Pd (1 at 2.46, 2 at 2.50 and 2 at 2.54 Å), 2 Si at 2.79 Å and 2 Sr at 3.18 Å [2 more Sr at 3.56 Å]"}, "lowest_mixture_of_other_formulas": [{"formula": "SrPd3Si2", "space_group": "Imm2", "share_of_atoms": 0.667, "formation_energy_eV_per_atom": -0.782, "structure_is_by_analogy": true}, {"formula": "SrPdSi", "space_group": "P2_13", "share_of_atoms": 0.333, "formation_energy_eV_per_atom": -0.807, "structure_is_from": "the Materials Project"}], "energy_above_that_mixture_meV_per_atom": 135}, "notes_on_the_results": {"notes": ["DFT reaches this structure both by itself and after a learned potential has taken the relaxation's first steps. No distortion of lower symmetry was looked for, except any that an order of spins or orbitals brings, so the crystal may be unstable against one.", "No lower state came from starting with parallel spins."]}, "run_times": {"relaxation_and_ground_state": ["The learned potential PET-MAD, first guess at the structure, which DFT may not use (18 atoms): 13 s on 4 vCPUs (AMD EPYC).", "r²SCAN single point, 3 runs (18 atoms): from 14 s (36 k-points, spin-polarised) to 18 s (120 k-points, light settings) on 4 vCPUs (AMD EPYC), summing to 47 s.", "r²SCAN single point, 3 runs (18 atoms): from 12 s (120 k-points, spin-polarised, light settings) to 17 s (320 k-points) on 16 vCPUs (AMD EPYC), summing to 43 s.", "r²SCAN relaxation, 3 runs (18 atoms): from 8 s (48 k-points, 2 steps) to 18 s (144 k-points, 5 steps) on 16 vCPUs (AMD EPYC), summing to 41 s.", "r²SCAN single point with band energies (18 atoms, 144 k-points, bands at 134 k-points): 23 s on 16 vCPUs (AMD EPYC).", "Together these used 33 vCPU-minutes."]}}